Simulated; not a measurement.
{"formula": "KVS3", "space_group": "P2_1/m", "property": "optical response and colour of a metal", "method": {"name": "r²SCAN+rVV10", "program": "dft", "known_error": "In our tests on 21 metals, its reflectance near 633 nm missed the measured one by 4 percentage points in the median, but by 19 to 28 in copper, TiN and AuAl₂, and in an earlier test by 38 in VN."}, "notes": ["The spectrum is that of independent particles, without local fields or spin–orbit coupling. The free electrons' damping isn't calculated, but taken as 0.1 eV. The transitions between bands are smeared by 0.1 eV, and their lifetimes, which would smooth peaks and dips, are left out.", "A reflectance is a flat surface's at normal incidence, and the colour is that of its mirror reflection in daylight. They and ε are means over polarisations. The film is free-standing and has that mean ε, and the sunlight is AM1.5G. The sphere is far smaller than the wavelength, and a value for a range is a mean over photon energy. The dip is the lowest clear local minimum from 390 to 750 nm, and its place is only rough."], "caution": "The crystal's structure or ground state is in some doubt; see the notes after the results.", "values": {"unscreened_plasma_energy_of_free_electrons_eV": null, "polarisation_of_plasmon_and_onset": "none, as they are those of the mean ε", "lowest_plasmon_eV": null, "interband_onset_eV": null, "reflectance_percent": {"450 nm": 32, "550 nm": 32, "633 nm": 29, "650 nm": 29}, "permittivity_at_633_nm": {"ε1": 8.7, "ε2": 5.5}, "dip_in_reflectance": {"wavelength_nm": 400, "reflectance_percent": 21}, "interband_ε2": {"0.5 eV": 6.5, "0.75 eV": 6.9, "1 eV": 5.9, "1.25 eV": 3.0, "1.5 eV": 2.5, "2 eV": 5.7, "3 eV": 3.8, "5 eV": 4.1}, "colour_CIELAB": {"L*": 63, "a*": -2, "b*": 1, "C*": 3}, "sunlight_absorbed_by_an_opaque_piece_percent": 71, "daylight_through_a_10_nm_film_percent": 48, "width_of_hyperbolic_range_eV": 0.0, "absorption_of_a_small_sphere_in_water_um2_per_um3": {"400 to 700 nm": 14, "700 to 1350 nm": 4.0}, "mean_interband_ε2_from_800_to_2500_nm": 5.1}, "structure": {"cell": {"a": 6.19, "b": 6.184, "c": 6.651, "beta": 109.68}, "sites": [["K", "2e", 0.2063, 0.25, 0.3167], ["V", "2e", 0.5731, 0.25, 0.9484], ["S", "2e", 0.8462, 0.25, 0.8349], ["S", "4f", 0.3319, 0.509, 0.7614]], "relaxed_in": "r²SCAN+rVV10", "starting_structure": "a calculated one from the Alexandria database"}, "ground_state": {"method": "r²SCAN+rVV10", "program": "dft", "energy_above_hull_meV_per_atom": 66, "magnetic_order": "none"}, "notes_on_the_results": {"notes": ["In this method it is a semimetal, whose few free carriers depend on how the Fermi level is smeared. Their plasma energy comes out about 0.3 eV (0.4 along b, 0.2 along a and 0.1 perpendicular to the ab plane), which is too rough to count as a value, and the plasmon gets none either.", "Up to 8 eV, the mean ε₂ of the transitions between bands has local peaks of 8.2 at 2.4 eV, 7.8 at 4.4 eV and 2.8 at 6.6 eV. It is already over 1 at 0.3 eV, the lowest energy that is looked at, so no onset is given.", "At 633 nm, by axis, ε is 7.5 + 5.9i along b, 7.6 + 3.3i at 46° from c and 11 + 7.3i at 27° from a. Depending on the polarisation, the reflectance runs from 24 to 35%, a contrast of 11 points.", "Between 0.5 and 5 eV, a small sphere of it in water absorbs with its most prominent peak at 2.92 eV, where its cross-section for each volume is 26 μm² per μm³ and ε is −0.78 + 6.9i for the polarisation that absorbs most. By 5 eV that cross-section has risen further, to 66. The sphere's plasmon needs ε₁ near −3.5 and a small ε₂.", "From 4.45 eV to 5.99 eV, ε₁ is negative for one polarisation and positive for another, and that is the widest of several such stretches. But to count as hyperbolic it has to be larger in size than ε₂ in both, and no such range is 0.05 eV wide. Within that stretch it comes nearest at 5.64 eV, where ε is −2.2 + 3.1i at 19° from a and 2.8 + 4.0i at 39° from c.", "The remaining notes are on the crystal's structure and ground state.", "The ground state's bands, in r²SCAN+rVV10, touch or overlap only slightly, and that functional can close a real gap."]}, "run_times": {"this_property": ["r²SCAN+rVV10 single point with independent-particle optics (10 atoms, 252 k-points, 117 bands, k·p interpolation between the k-points): 38 s on 16 vCPUs (Intel Xeon)."]}}